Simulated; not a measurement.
{"formula": "K2Pd(IO3)6", "space_group": "R-3", "property": "relaxed structure and formation energy", "method": {"name": "r²SCAN", "program": "our DFT code", "known_error": "On oxides and halides in our tests, it missed measured formation enthalpies by 0.07 eV per atom and volumes by 1% on average. Its competing phases and elements may have used any of our builds. Put on one zero, their energies agreed within 0.13 meV per atom in nine of ten, but about one magnetic run in fifty ended in another state."}, "notes": ["A learned potential took the relaxation's first steps, and DFT finished it. No distortion of lower symmetry was looked for, except any that an order of spins or orbitals brings, so the crystal may be unstable against one.", "The values with spin–orbit coupling rest on a further run, with no atom moved. All the others leave it out. In our tests on six compounds, our DFT code and VASP differed by 0.01 eV per atom on average in the coupling's effect on the formation energy.", "The hull is built from a list of measured and predicted phases of these elements, in the same method. Most of those were relaxed by a learned potential and then loosely by DFT, which in a few left the potential's cell as it was.", "In our tests the cohesive energies of 22 transition metals missed by 0.4 eV per atom on average, and a compound carries its elements' errors in proportion.", "A label such as O1 counts that element's sites, in the structure's order.", "The formation energy is relative to bcc K, fcc Pd (ferromagnetic in r²SCAN, unlike the real metal; the moments lower that metal by about 10 meV per Pd atom), solid I₂ and O₂ molecules.", "Our list of phases has no other structure of this formula, so none was compared.", "In our tests on compounds of Rh, Ir, Pd, Pt or Au with oxygen or a halogen, the gap in r²SCAN was typically 30 to 50% narrower than HSE06's, which may itself be too wide."], "structure": {"cell": {"a": 11.243, "c": 11.386}, "sites": [["K", "6c", 0, 0, 0.3234], ["Pd", "3a", 0, 0, 0], ["I", "18f", 0.0191, 0.4107, 0.7739], ["O", "18f", 0.0544, 0.5717, 0.3614], ["O", "18f", 0.0663, 0.5387, 0.1196], ["O", "18f", 0.0732, 0.9108, 0.1065]], "relaxed_in": "r²SCAN", "before_relaxation": {"source": "a guess, made by putting other elements into another crystal's structure, and relaxing or resizing it with learned potentials", "space_group": "R-3", "cell": {"a": 11.171, "c": 11.398}, "sites": [["K", "6c", 0, 0, 0.3216], ["Pd", "3a", 0, 0, 0], ["I", "18f", 0.0178, 0.411, 0.7733], ["O", "18f", 0.0572, 0.5714, 0.3628], ["O", "18f", 0.0679, 0.5373, 0.1181], ["O", "18f", 0.0683, 0.9046, 0.1058]]}}, "values": {"formation_energy_eV_per_atom": -0.577, "energy_above_hull_meV_per_atom": 0, "cohesive_energy_eV_per_atom": 2.96, "band_gap_eV": 2.24, "gap_is_direct": true, "least_direct_gap_eV": 2.24, "density_g_per_cm3": 4.93, "volume_Å3_per_atom": 15.39, "magnetic_order": "none", "formation_energy_with_spin_orbit_eV_per_atom": -0.564, "band_gap_with_spin_orbit_eV": 2.23, "least_direct_gap_with_spin_orbit_eV": 2.23, "dimensions_of_bonding": 3, "is_polar": false, "nearest_neighbours_Å": {"I–O": 1.81, "Pd–O": 2.0, "K–O": 2.77}, "neighbours": {"K": "9 O (3 at 2.77, 3 at 2.93 and 3 at 2.99 Å)", "Pd": "6 O at 2.00 Å [PdO₆ octahedron, angles 87 to 93°]", "I": "4 O (2 at 1.81, 1 at 1.90 and 1 at 2.48 Å) [IO₃ trigonal pyramid]", "O1": "1 I at 1.81 Å and 1 K at 2.77 Å", "O2": "2 I at 1.81 and 2.48 Å (127° apart) and 1 K at 2.99 Å", "O3": "1 I at 1.90 Å, 1 Pd at 2.00 Å (I–O–Pd 126°) and 1 K at 2.93 Å"}, "shortest_distances_of_other_pairs_Å": {"K–Pd": 3.68}, "lowest_mixture_of_other_formulas": [{"formula": "KI3O8", "space_group": "Pnc2", "share_of_atoms": 0.889, "formation_energy_eV_per_atom": -0.562, "structure_is_by_analogy": true}, {"formula": "PdO2", "space_group": "Pnnm", "share_of_atoms": 0.111, "formation_energy_eV_per_atom": -0.449, "structure_is_by_analogy": true}], "energy_above_that_mixture_meV_per_atom": -27}, "notes_on_the_results": {"notes": ["Through its 6 O, Pd shares corners with 6 I. Through its 4 O, I shares corners with 1 Pd and 2 I (I–O–I 127°). That count leaves out K.", "The relaxed crystal is itself among the listed phases, one built by analogy with a form of K₂TiI₆O₁₈.", "No moments survive from a start with parallel spins.", "The band gap is direct, at the zone-boundary point k = (0.5, 0.5, 0). The conduction bands are as low at the zone-boundary point k = (0, 1, 0.5), to within 0.01 eV. Here k is in the reciprocal axes of the conventional cell."]}, "run_times": {"relaxation_and_ground_state": ["The learned potential PET-MAD, first guess at the structure, which DFT may not use (27 atoms): 18 s on 4 vCPUs (AMD EPYC).", "Our DFT code, r²SCAN single point, 2 runs (27 atoms, 3×3×3 k-mesh): 18 s and 38 s (spin-polarised) on 4 vCPUs (Intel Xeon).", "Our DFT code, r²SCAN single point (27 atoms, 5×5×5 k-mesh): 13 s on 16 vCPUs (Intel Xeon).", "Our DFT code, r²SCAN relaxation (27 atoms, 3×3×3 k-mesh, 8 steps): 15 s on 16 vCPUs (Intel Xeon).", "Our DFT code, r²SCAN single point with band energies, 2 runs (27 atoms, 3×3×3 k-mesh, bands at 52 k-points): 11 to 22 s each on 16 vCPUs (Intel Xeon).", "Our DFT code, r²SCAN+SOC single point with band energies (27 atoms, 3×3×3 k-mesh, bands at 9 k-points): 36 s on 16 vCPUs (Intel Xeon).", "Together these used 31 vCPU-minutes."]}}